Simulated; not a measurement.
{"formula": "Ag3PO4", "space_group": "P-43n", "property": "relaxed structure and ground state", "method": {"name": "SCAN", "program": "VASP 6.6.1", "in_general": "The crystal is relaxed with density functional theory in VASP, a plane-wave PAW code, using SCAN, a meta-GGA functional, with spin. DFT starts from a learned potential's guess (PET-MAD or PET-OMat) where that lies near the starting structure, and from the starting structure too where the guess goes far. A few collinear magnetic orders are tried wherever a moment survives, and the relaxation keeps the starting symmetry unless such an order lowers it. All this is at 0 K, for perfectly ordered crystals, without zero-point energy, spin–orbit coupling, a Hubbard U or long-range dispersion forces. VASP gives the energies, forces and stresses, and our own optimiser moves the atoms and the cell, with the stress corrected for the finite cutoff."}, "structure": {"cell": {"a": 6.001}, "sites": [["Ag", "6c", 0.25, 0.5, 0], ["P", "2a", 0, 0, 0], ["O", "8e", 0.149, 0.149, 0.149]], "relaxed_in": "SCAN", "starting_structure": "a measured one from the Crystallography Open Database", "before_relaxation": {"space_group": "P-43n", "cell": {"a": 6.026}, "sites": [["Ag", "6c", 0.25, 0.5, 0], ["P", "2a", 0, 0, 0], ["O", "8e", 0.1486, 0.1486, 0.1486]]}}, "values": {"volume_Å3_per_atom": 13.51, "density_g_per_cm3": 6.43, "formation_energy_eV_per_atom": -1.222, "band_gap_eV": 0.52, "least_direct_gap_eV": 0.65, "magnetic_order": "none"}, "measured": ["Measured at an unlisted temperature: a = 6.026 Å (Masse et al., Zeitschrift für Kristallographie 144, 76, 1976; COD 1007043). The relaxed volume is 1.2% smaller. In the measured cell, the relaxed fractional coordinates put every atom within 0.01 Å of its measured place."], "notes_on_the_results": {"notes": ["Relaxed Ag₃PO₄: space group P-43n, 16 atoms in the primitive cell, 13.51 Å³ per atom, 6.43 g/cm³", "Neighbours: Ag has 4 O at 2.37 Å and 2 Ag at 3.00 Å [AgO₄, with angles of 94 and 150°]. P has 4 O at 1.55 Å. O has 1 P at 1.55 Å and 3 Ag at 2.37 Å.", "Formation energy: −1.222 eV per atom, from fcc Ag (space group Fm-3m), black P (space group Cmce; measured enthalpies usually start from red P or else from white P, which lies higher) and O₂ molecules.", "Magnetism: no moments. No lower state came from starting with parallel or opposed spins.", "Band gap (SCAN): 0.52 eV, indirect, from M to Γ. The least direct gap is 0.65 eV, at Γ."]}, "run_times": {"this_calculation": ["VASP, SCAN single point, 5 runs (16 atoms): from 3.7 min (54 k-points, light settings) to 9.4 min (54 k-points, spin-polarised, light settings) on 4 vCPUs (AMD EPYC), summing to 30 min.", "The learned potential PET-OMat, finite-difference Hessian to precondition DFT's relaxation (16 atoms): 10 s on 4 vCPUs (AMD EPYC).", "VASP, SCAN relaxation (16 atoms, 54 k-points, 3 steps): 11 min on 4 vCPUs (AMD EPYC).", "VASP, SCAN single point with band energies (16 atoms, 5×5×5 k-mesh, bands at 84 k-points): 24 min on 4 vCPUs (AMD EPYC).", "Together these used 4.4 vCPU-hours."]}}